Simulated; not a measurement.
{"formula": "CaInNbO5", "space_group": "C2/c", "property": "relaxed structure and formation energy", "method": {"name": "r²SCAN", "program": "dft", "known_error": "On oxides and halides in our tests, it missed measured formation enthalpies by 0.07 eV per atom and volumes by 1% on average. Its competing phases and elements may have used any of our builds. Put on one zero, their energies agreed within 0.13 meV per atom in nine of ten, but about one magnetic run in fifty ended in another state."}, "notes": ["The hull is built from a list of measured and predicted phases of these elements, in the same method. Most of those were relaxed by a learned potential and then loosely by DFT, which in a few left the potential's cell as it was.", "In our tests the cohesive energies of 22 transition metals missed by 0.4 eV per atom on average, and a compound carries its elements' errors in proportion.", "A label such as O1 counts that element's sites, in the structure's order.", "The formation energy is relative to fcc Ca, tetragonal In, bcc Nb and O₂ molecules.", "Our list of phases has no other structure of this formula, so none was compared.", "In a wide-gap oxide of Ti, V, Nb, Ta, Mo or W, the gap in r²SCAN is typically 0 to 15% below the measured edge of absorption, by our tests."], "caution": "Some of these results are doubtful; see the notes after them.", "values": {"formation_energy_eV_per_atom": -2.635, "energy_above_hull_meV_per_atom": 144, "cohesive_energy_eV_per_atom": 5.77, "band_gap_eV": 3.18, "gap_is_direct": false, "least_direct_gap_eV": 3.43, "density_g_per_cm3": 4.52, "volume_Å3_per_atom": 15.06, "magnetic_order": "none", "dimensions_of_bonding": 3, "is_polar": false, "nearest_neighbours_Å": {"Nb–O": 1.97, "In–O": 2.03, "Ca–O": 2.3}, "neighbours": {"Ca": "7 O (5 at 2.30 to 2.41 and 2 at 3.29 Å) and 1 In at 3.28 Å [4 more O at 3.92 to 3.93 Å]", "In": "4 O (2 at 2.03 and 2 at 2.05 Å) [InO₄ tetrahedron, angles 88 to 115°]", "Nb": "6 O (2 at 1.97, 2 at 1.98 and 2 at 2.01 Å) [NbO₆ octahedron, angles 86 to 94°]", "O1": "2 Nb at 1.98 Å (158° apart) and 1 Ca at 2.41 Å", "O2": "1 Nb at 2.01 Å, 1 In at 2.03 Å (Nb–O–In 129°) and 2 Ca at 2.32 and 3.29 Å", "O3": "1 Nb at 1.97 Å, 1 In at 2.05 Å (Nb–O–In 134°) and 1 Ca at 2.30 Å"}, "shortest_distances_of_other_pairs_Å": {"Ca–Nb": 3.4, "In–Nb": 3.65, "Nb–Nb": 3.89}, "lowest_mixture_of_other_formulas": [{"formula": "Ca2Nb2O7", "space_group": "P2_1", "share_of_atoms": 0.688, "formation_energy_eV_per_atom": -3.2, "structure_is_from": "the Materials Project"}, {"formula": "In2O3", "space_group": "Ia-3", "share_of_atoms": 0.312, "formation_energy_eV_per_atom": -1.851, "structure_is_from": "the Materials Project"}], "energy_above_that_mixture_meV_per_atom": 144}, "structure": {"cell": {"a": 7.721, "b": 9.15, "c": 7.783, "beta": 118.81}, "sites": [["Ca", "4e", 0, 0.3047, 0.25], ["In", "4e", 0, 0.663, 0.25], ["Nb", "4a", 0, 0, 0], ["O", "4e", 0, 0.0415, 0.25], ["O", "8f", 0.0144, 0.2178, 0.5366], ["O", "8f", 0.2092, 0.498, 0.8632]], "relaxed_in": "r²SCAN", "before_relaxation": {"source": "a guess, made by putting other elements into a known structure and scaling its cell", "space_group": "C2/c", "cell": {"a": 7.02, "b": 9.356, "c": 7.702, "beta": 114.31}, "sites": [["Ca", "4e", 0, 0.3326, 0.25], ["In", "4e", 0, 0.6834, 0.25], ["Nb", "4a", 0, 0, 0], ["O", "4e", 0, 0.0742, 0.25], ["O", "8f", 0.1035, 0.2039, 0.6123], ["O", "8f", 0.191, 0.442, 0.9131]]}}, "notes_on_the_results": {"notes": ["DFT reaches this structure both by itself and after a learned potential has taken the relaxation's first steps. No distortion of lower symmetry was looked for, except any that an order of spins or orbitals brings, so the crystal may be unstable against one.", "The crystal's relaxation moved far from the starting structure.", "Through its 7 O, Ca shares edges with 2 Ca, 1 In and 4 Nb, and corners with 4 In. Through its 4 O, In shares an edge with 1 Ca, and corners with 4 Ca and 4 Nb. Through its 6 O, Nb shares edges with 4 Ca, and corners with 4 In and 2 Nb (Nb–O–Nb 158°).", "No moments survive from a start with parallel spins.", "The band gap is indirect, from a point near k = (0.51, 0.03, −0.05) to Γ. The least direct gap lies at Γ. Here k is in the reciprocal axes of the conventional cell."]}, "run_times": {"relaxation_and_ground_state": ["The learned potential PET-MAD, first guess at the structure, which DFT may not use (16 atoms): 16 s on 4 vCPUs (AMD EPYC).", "r²SCAN single point, 2 runs (16 atoms, spin-polarised): 14 s (36 k-points) and 14 s (45 k-points) on 4 vCPUs (AMD EPYC).", "r²SCAN single point (16 atoms, 160 k-points): 9 s on 16 vCPUs (AMD EPYC).", "r²SCAN relaxation (16 atoms, 36 k-points, 6 steps): 10 s on 16 vCPUs (AMD EPYC).", "r²SCAN relaxation, 2 runs (16 atoms, 30 k-points): 14 s (2 steps) and 31 s (10 steps) on 4 vCPUs (AMD EPYC).", "r²SCAN single point with band energies (16 atoms, 36 k-points, bands at 107 k-points): 10 s on 16 vCPUs (AMD EPYC).", "r²SCAN single point with band energies, 2 runs (16 atoms, 36 k-points): 13 s (bands at 17 k-points) and 21 s (bands at 39 k-points) on 4 vCPUs (AMD EPYC).", "Together these used 16 vCPU-minutes."]}}